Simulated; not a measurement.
{"formula": "K8Br4Cl3", "space_group": "C2/m", "property": "magnetic ground state among collinear orders", "method": {"name": "r²SCAN+rVV10", "program": "dft", "known_error": "On insulators without a U in our tests, it told rightly whether a magnet has a net moment or is an antiferromagnet in 124 of 135, missed measured ordered moments by 0.4 μB on average, and gave an order to 9 of 22 that really have none. Its competing phases and elements may have used any of our builds. Put on one zero, their energies agreed within 0.13 meV per atom in nine of ten, but about one magnetic run in fifty ended in another state."}, "notes": ["The moments are spins alone, and a site's is that within a sphere whose radius is about 0.4 of its atom's shortest bond.", "A label such as K1 counts that element's sites, in the structure's order."], "caution": "Some of these results are doubtful; see the notes after them.", "values": {"magnetic_order": "antiferromagnetic", "kind_of_order_is_decided_in_this_method": true, "net_moment_μB_per_formula_unit": 0.0, "site_moments_μB": {"K1": [0.02, -0.02], "K3": [0.02, -0.02], "K4": [0.01, -0.01], "Cl2": [0.01, -0.01]}, "list_of_orders": [{"order": "the ground state's order (spins opposed in all of the K3–K4 pairs at 4.51 Å, none of the K1–K3 pairs at 4.59 Å, all of the K4–K4 pairs at 6.31 Å, all of the K3–K3 pairs at 6.32 Å, none at 6.36 Å, none of the K4–K4 pairs at 6.36 Å and half of the K1–K1 pairs at 6.42 Å)", "energy_meV_per_magnetic_atom": -3.5}, {"order": "spins opposed in none of the K3–K4 pairs at 4.51 Å, all of the K1–K3 pairs at 4.59 Å, none of the K4–K4 pairs at 6.31 Å, none of the K3–K3 pairs at 6.32 Å, none at 6.36 Å, none of the K4–K4 pairs at 6.36 Å and all of the K1–K1 pairs at 6.42 Å", "energy_meV_per_magnetic_atom": -3.3}, {"order": "spins opposed in all of the K3–K4 pairs at 4.51 Å, all of the K1–K3 pairs at 4.59 Å, all of the K4–K4 pairs at 6.31 Å, all of the K3–K3 pairs at 6.32 Å, none at 6.36 Å, none of the K4–K4 pairs at 6.36 Å and half of the K1–K1 pairs at 6.42 Å", "energy_meV_per_magnetic_atom": -3.0}, {"order": "parallel spins", "energy_meV_per_magnetic_atom": 0}]}, "structure": {"cell": {"a": 12.85, "b": 12.847, "c": 9.084, "beta": 135.01}, "sites": [["K", "4g", 0, 0.2526, 0], ["K", "4h", 0, 0.2459, 0.5], ["K", "4i", 0.2486, 0, 0.5052], ["K", "4i", 0.2482, 0, 0.9913], ["Br", "2a", 0, 0, 0], ["Br", "2d", 0, 0.5, 0.5], ["Br", "4e", 0.25, 0.25, 0], ["Cl", "2c", 0, 0, 0.5], ["Cl", "4f", 0.25, 0.25, 0.5]], "relaxed_in": "r²SCAN+rVV10", "starting_structure": "a calculated one from the Alexandria database"}, "ground_state": {"method": "r²SCAN+rVV10", "program": "dft", "energy_above_hull_meV_per_atom": 34}, "notes_on_the_results": {"notes": ["By their coarse meshes of k-points, the list's energies can be several meV off.", "Spins are parallel out to 4.50 Å, and opposed in all of the K3–K4 pairs at 4.51 Å and in none at 4.57 Å. Each spin is spread over several atoms or lies between them. The spin density's absolute value adds up to 0.95 μB per formula unit, and the moments within atomic spheres, without their signs, to 0.11. The state that counts as parallel spins has a net moment of 1.00 μB per formula unit.", "This is the lowest state found from 20 collinear starts. The list's distances and energies, per magnetic atom, are from rougher runs with fewer k-points, on the structure relaxed from parallel spins. With the full k-points, and relaxed only where that promised a gain, this state lies 1.9 meV per magnetic atom below parallel spins. Relaxing this order promised next to no gain, so its structure is the one to which the parallel start relaxed. Most of the moment lies outside the spheres of the atoms that count as magnetic, so these energies aren't couplings between those atoms' spins. The list leaves out the starts that lost their opposed spins, or that were compared only on other k-points, and some higher states. On the structure relaxed from parallel spins, this order lies 1.9 meV per magnetic atom below them with the full k-points, and 1.9 below them with a finer mesh. The atoms that count as magnetic here are 3/4 of the K."]}}